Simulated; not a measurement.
{"formula": "KLiFeBr5", "space_group": "C2/c", "property": "band gap", "method": {"name": "HSE06, without phonons or spin–orbit coupling", "program": "dft", "known_error": "In our tests on 44 magnetic insulators of 3d metals, HSE06 missed the measured gap, mostly an edge of absorption, by 0.7 eV on average, and was usually too wide."}, "notes": ["Whether the gap is direct is judged in the zone of the magnetic cell, which is twice as large as the crystal's primitive cell and folds its bands.", "The remaining notes are on the crystal's structure and ground state.", "r²SCAN+U+rVV10 can choose the wrong magnetic order, or give one to a crystal that really has none."], "structure": {"cell": {"a": 9.435, "b": 12.123, "c": 9.104, "beta": 110.64}, "sites": [["K", "4e", 0, 0.3327, 0.25], ["Li", "4a", 0, 0, 0], ["Fe", "4e", 0, 0.672, 0.25], ["Br", "4e", 0, 0.0701, 0.25], ["Br", "8f", 0.1279, 0.2168, 0.6249], ["Br", "8f", 0.1717, 0.4377, 0.9478]], "relaxed_in": "r²SCAN+U+rVV10 (U = 2.5 eV on Fe)", "starting_structure": "a calculated one from the Alexandria database"}, "values": {"band_gap_eV": 2.48, "gap_type": "direct", "least_direct_gap_eV": 2.48, "sizes_of_the_largest_moments_within_atomic_spheres_μB": {"Fe": 3.93, "Br": 0.13}}, "ground_state": {"method": "r²SCAN+U+rVV10", "program": "dft", "energy_above_hull_meV_per_atom": 45, "band_gap_eV": 1.69, "magnetic_order": "antiferromagnetic"}, "run_times": {"this_property": ["HSE06 single point with band energies (32 atoms, 6 k-points, bands at 7 k-points, spin-polarised): 54 s on 32 vCPUs (Intel Xeon)."]}}